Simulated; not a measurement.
{"formula": "Ba2Cu2O5", "space_group": "Pna2_1", "property": "band gap", "method": {"name": "HSE06, without phonons or spin–orbit coupling, but for the values that name the coupling", "program": "dft", "known_error": "In our one test on a compound with trivalent Cu, Ag or Au, the mixed-valent AgO, HSE06's gap was a few tenths of an eV narrower than the measured one, though it often overstates other metals' gaps between d levels."}, "notes": ["If this gap lies between the filled and the empty d levels of Cu, HSE06 may overstate it, since in pyrite it sets such levels over 1 eV farther apart than GW does (Zhang and Jiang, 2021, Front. Chem. 9, 747972).", "Coordinates of k are in the reciprocal axes of the conventional cell."], "caution": "The crystal's structure or ground state is in some doubt; see the notes after the results.", "values": {"band_gap_eV": 2.55, "gap_type": "indirect", "valence_top_at": "zone-boundary point k = (0, 0.5, 0.5)", "conduction_bottom_at": "Γ", "least_direct_gap_eV": 2.7, "least_direct_gap_at": "zone-boundary point k = (0, 0.5, 0.5)", "band_gap_with_spin_orbit_eV": 2.54}, "structure": {"cell": {"a": 10.596, "b": 4.125, "c": 13.91}, "sites": [["Ba", "4a", 0.0434, 0.1818, 0], ["Ba", "4a", 0.2088, 0.171, 0.3227], ["Cu", "4a", 0.0126, 0.3406, 0.708], ["Cu", "4a", 0.2346, 0.1569, 0.6188], ["O", "4a", 0.044, 0.6642, 0.331], ["O", "4a", 0.0819, 0.3274, 0.5865], ["O", "4a", 0.1255, 0.4425, 0.1624], ["O", "4a", 0.164, 0.1617, 0.7405], ["O", "4a", 0.2085, 0.672, 0.9964]], "relaxed_in": "r²SCAN", "starting_structure": "a calculated one from the Materials Project"}, "ground_state": {"method": "r²SCAN", "program": "dft", "energy_above_hull_meV_per_atom": 28, "band_gap_eV": 1.33, "magnetic_order": "none"}, "notes_on_the_results": {"notes": ["The gap with spin–orbit coupling is HSE06's, less the 0.01 eV that the coupling takes from the gap in r²SCAN on this structure.", "In hindsight, the test on AgO probably shows no error of HSE06's.", "The remaining notes are on the crystal's structure and ground state.", "Learned potentials relaxed some other structures of this formula and put them higher, and DFT didn't calculate them, so one may still be lower."]}, "run_times": {"this_property": ["HSE06 single point with band energies (36 atoms, 24 k-points, bands at 6 k-points): 1.8 min on 32 vCPUs (AMD EPYC).", "r²SCAN+SOC single point with band energies (36 atoms, 20 k-points, with a search for the band edges over many further k-points): 4.8 min on 16 vCPUs (AMD EPYC).", "Together these used 2.2 vCPU-hours.", "Of these, the runs added for a study of the band edges with spin–orbit coupling (methods run: r²SCAN+SOC) used 78 vCPU-minutes.", "A calculation may also rest on runs that weren't added for it."]}}